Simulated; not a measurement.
{"formula": "Sn6AsTe3Se2", "space_group": "C2/m", "property": "orbital make-up of the electronic states", "method": {"name": "r²SCAN+rVV10, with Löwdin's projections of the states", "program": "our DFT code", "known_error": "In our tests on 61 crystals, our DFT code and VASP agreed within 0.05 eV on a centre and 1 point on a share nine times in ten, but another choice of orbitals often changes a share by 10 to 60% of itself, and typically moves a centre by 0.1 eV, or by 0.3 for an early metal's d and 0.7 for a metal's p."}, "notes": ["Our DFT code projects the states on free atoms' orbitals, made orthogonal by Löwdin's method, and our own script averages over energy, so counts and shares are approximate.", "A shell's centre is the mean energy of the middle 80% of its filled states, over all its element's atoms, and its marks are the means around their 10% and 90% points. Its count includes its share of the bonds, so a formally empty shell has one too.", "Energies are from the Fermi level, and states are counted down to −17 eV. A shell may have gaps between its marks, so its centre is a mean and needn't be a level. Weight in a distant band can pull a mark far out, and the centre too.", "Densities of states are of both spins, and are converged to about 5%, except beside narrow peaks and in dips. Those at the Fermi level are averaged over about 0.1 eV, so beside a steep edge they take in its tail.", "The rest of the states lies in shells that aren't named, such as most elements' outer s, or in no orbital, as between the atoms.", "These states are calculated without spin–orbit coupling, which would split Se 4p, Sn 5p and Te 5p."], "values": {"filled_shells": {"Sn 5s": {"electrons_per_atom": 1.8, "centre_eV": -6.21, "lower_mark_eV": -9.4, "upper_mark_eV": -1.0}, "Sn 5p": {"electrons_per_atom": 1.9, "centre_eV": null, "lower_mark_eV": null, "upper_mark_eV": -1.0}, "As 4s": {"electrons_per_atom": 1.7, "centre_eV": -10.7, "lower_mark_eV": -12.0, "upper_mark_eV": -5.3}, "As 4p": {"electrons_per_atom": 3.6, "centre_eV": -3.07, "lower_mark_eV": -7.4, "upper_mark_eV": -0.6}, "Te 5s": {"electrons_per_atom": 1.8, "centre_eV": -11.42, "lower_mark_eV": -12.3, "upper_mark_eV": -7.3}, "Te 5p": {"electrons_per_atom": 4.3, "centre_eV": -2.96, "lower_mark_eV": -6.6, "upper_mark_eV": -0.9}, "Se 4p": {"electrons_per_atom": 4.5, "centre_eV": -3.3, "lower_mark_eV": -6.6, "upper_mark_eV": -1.1}}, "states_at_the_fermi_level_per_eV_per_atom": 0.32, "mean_states_per_eV_per_atom_in_ranges_from_the_fermi_level": {"−1.5 to 0 eV": 0.44, "−0.3 to 0 eV": 0.37, "0 to 0.3 eV": 0.25, "0 to 1.5 eV": 0.26}, "shares_at_the_fermi_level_percent": {"Sn 5s": 24, "Sn 5p": 23, "Te 5p": 23, "As 4p": 13, "Se 4p": 12, "Te 5s": 1, "As 4s": 1, "the rest": 3}, "states_at_the_fermi_level_per_eV_per_atom_of_its_element": {"Sn 5s": 0.15, "Sn 5p": 0.14, "As 4s": 0.021, "As 4p": 0.5, "Te 5s": 0.018, "Te 5p": 0.29, "Se 4p": 0.24}}, "structure": {"cell": {"a": 7.453, "b": 12.937, "c": 7.486, "beta": 109.33}, "sites": [["Sn", "4i", 0.2454, 0, 0.7668], ["Sn", "8j", 0.2379, 0.1614, 0.2281], ["As", "2a", 0, 0, 0], ["Te", "2d", 0, 0.5, 0.5], ["Te", "4h", 0, 0.1668, 0.5], ["Se", "4g", 0, 0.3321, 0]], "relaxed_in": "r²SCAN+rVV10", "starting_structure": "a calculated one from the Alexandria database"}, "ground_state": {"method": "r²SCAN+rVV10", "program": "our DFT code", "energy_above_hull_meV_per_atom": 35, "magnetic_order": "none"}, "notes_on_the_results": {"notes": ["Part of Sn 5p lies far down, among the s bands, which pull its lower mark down to −11.5 eV, and can pull its centre too, which comes out at −4.00 eV, so neither is given as a value.", "Within 1.5 eV of the Fermi level the density of states, per eV and atom and averaged over about 0.1 eV, is highest (0.70) at +1.35 eV. Within 1.5 eV of the Fermi level it is lowest (0.005) at +0.60 eV."]}, "run_times": {"this_property": ["Our DFT code, r²SCAN+rVV10 single point with density of states (12 atoms, 180 k-points, 1,210-point k-mesh for the density of states): 81 s on 16 vCPUs (AMD EPYC)."]}}